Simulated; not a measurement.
{"material": "amorphous Fe₇₈B₁₃Ta₉", "nominal_atomic_percent": {"B": 13.0, "Fe": 78.0, "Ta": 9.0}, "how_its_cells_were_made": "The learned potential PET-OMat-S 1.0 cooled 4 melts of about 100 atoms (starting temperature 3300 to 4200 K) at 91 to 110 K/ps, with its pressure corrected to DFT's, to 45% of their starting temperature, and then to 300 K in a few ps. VASP, in r²SCAN at one k-point, with collinear spin from a ferromagnetic start, then relaxed each glass's atoms and volume at 0 K. So fast a quench leaves more disorder than a real glass has, and the composition may really crystallise or unmix.", "cell": "Number 4 of 4. One cell's values scatter about the glass's.", "atoms_in_the_cell": {"B": 13, "Fe": 78, "Ta": 9}, "structure": {"method": "A learned potential's quench, relaxed in r²SCAN by VASP.", "cubic_cell_side_angstrom": 10.529, "positions_angstrom": {"B": [[10.38, 5.51, 4.65], [2.44, 2.69, 5.97], [9.75, 8.49, 0.59], [1.58, 5.42, 9.8], [6.57, 1.67, 5.28], [8.08, 1.79, 9.21], [0.29, 10.36, 8.4], [9.08, 7.06, 10.27], [1.71, 9.54, 8.95], [5.25, 3.58, 9.01], [10.38, 7.24, 7.49], [8.29, 3.67, 6.39], [1.57, 5.91, 4.27]], "Fe": [[6.8, 4.91, 2.29], [0.15, 7.54, 4.24], [5.08, 0.41, 4.25], [1.99, 7.18, 2.51], [8.56, 1.05, 4.7], [4.58, 2.14, 10.4], [3.08, 4.73, 5.72], [9.45, 3.35, 4.42], [7.96, 1.65, 7.09], [7.08, 5.41, 6.54], [3.34, 6.84, 6.99], [8.81, 10.12, 1.68], [10.14, 2.68, 6.55], [2.98, 4.68, 3.38], [3.63, 0.25, 8.31], [3.65, 8.51, 8.73], [8.91, 3.71, 2.19], [4.69, 4.85, 7.31], [2.43, 9.25, 0.39], [4.21, 9.24, 6.26], [10.2, 5.77, 8.9], [6.98, 0.67, 0.24], [8.96, 4.97, 0.26], [7.07, 3.58, 4.58], [5.61, 7.42, 6.65], [0.21, 5.35, 2.62], [0.95, 3.1, 2.74], [7.59, 7.33, 5.2], [10.21, 8.52, 9.09], [3.15, 7.29, 4.63], [4.67, 2.9, 5.23], [9.0, 7.05, 1.98], [4.8, 10.2, 10.48], [8.93, 3.68, 8.5], [5.94, 9.34, 8.46], [10.46, 9.87, 4.28], [5.14, 7.93, 0.52], [2.16, 1.5, 9.87], [3.77, 2.6, 7.72], [1.68, 7.19, 8.71], [9.86, 0.18, 6.59], [9.06, 1.88, 0.5], [2.95, 2.07, 3.77], [4.95, 3.31, 2.73], [6.27, 3.2, 7.01], [3.16, 0.78, 5.82], [6.18, 9.83, 2.22], [1.61, 0.73, 1.99], [3.22, 4.15, 9.61], [5.39, 8.42, 4.32], [6.07, 1.49, 8.76], [9.47, 8.42, 6.14], [3.09, 6.85, 0.16], [0.19, 10.45, 0.07], [8.1, 9.21, 3.77], [2.29, 5.0, 1.22], [2.95, 2.8, 1.37], [0.56, 6.78, 0.52], [4.13, 0.77, 1.96], [6.96, 4.76, 8.92], [9.92, 1.31, 2.76], [4.96, 4.68, 0.57], [4.44, 6.29, 2.3], [1.08, 3.94, 5.0], [3.9, 8.79, 2.32], [5.35, 0.86, 6.67], [8.41, 5.59, 3.91], [1.53, 1.29, 7.43], [0.88, 1.39, 4.9], [2.46, 9.75, 4.01], [9.48, 5.41, 6.48], [0.46, 8.98, 2.16], [7.04, 6.24, 0.34], [10.15, 1.71, 8.82], [8.53, 10.27, 8.6], [1.13, 6.33, 6.25], [6.93, 3.23, 0.25], [6.69, 7.37, 2.62]], "Ta": [[7.46, 8.72, 0.07], [1.42, 4.06, 7.8], [5.15, 6.47, 9.03], [7.14, 1.81, 2.66], [8.03, 7.3, 8.08], [5.43, 5.63, 4.61], [7.1, 9.73, 6.18], [1.53, 9.07, 6.64], [0.54, 3.49, 0.13]]}}, "density": {"method": "The volume that VASP's r²SCAN gave after the learned potential's quench.", "known_error": "Against 31 measured amorphous metals it was 3% high on average, and its root-mean-square error in a change was 9%.", "g_per_cm3": 8.71}}